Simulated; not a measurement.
{"formula": "Sr2Pd4GeAs3", "space_group": "P-4m2", "property": "optical response and colour of a metal", "method": {"name": "r²SCAN", "program": "dft", "known_error": "In our tests on 21 metals, its reflectance near 633 nm missed the measured one by 4 percentage points in the median, but by 19 to 28 in copper, TiN and AuAl₂, and in an earlier test by 38 in VN."}, "notes": ["The spectrum is that of independent particles, without local fields or spin–orbit coupling. The free electrons' damping isn't calculated, but taken as 0.1 eV. The transitions between bands are smeared by 0.1 eV, and their lifetimes, which would smooth peaks and dips, are left out.", "A reflectance is a flat surface's at normal incidence, and the colour is that of its mirror reflection in daylight. They and ε are means over polarisations. The film is free-standing and has that mean ε, and the sunlight is AM1.5G. The sphere is far smaller than the wavelength, and a value for a range is a mean over photon energy. The dip is the lowest clear local minimum from 390 to 750 nm, and its place is only rough.", "The lowest plasmon is taken as the first energy at which ε₁ rises through zero with an ε₂ under 2, or under 5 if that zero is sharp. The strongest peak of energy loss can lie far higher. Over 8 eV ε₁ often grazes zero, so the plasmon can be many eV wide, and another zero could have counted. Its energy hasn't been tested against measurement."], "values": {"unscreened_plasma_energy_of_free_electrons_eV": 4.36, "least_unscreened_plasma_energy_over_polarisations_eV": 3.57, "polarisation_of_plasmon_and_onset": "across c", "lowest_plasmon_eV": 13.83, "interband_onset_eV": null, "reflectance_percent": {"450 nm": 29, "550 nm": 57, "633 nm": 65, "650 nm": 66}, "permittivity_at_633_nm": {"ε1": -8.4, "ε2": 8.7}, "dip_in_reflectance": {"wavelength_nm": 410, "reflectance_percent": 21}, "interband_ε2": {"0.5 eV": 65, "0.75 eV": 40, "1 eV": 29, "1.25 eV": 22, "1.5 eV": 16, "2 eV": 8.0, "3 eV": 4.1, "5 eV": 6.4}, "plasmonic_quality_−ε1/ε2_at_633_nm": 0.96, "colour_CIELAB": {"L*": 80, "a*": -3, "b*": 29, "C*": 30}, "sunlight_absorbed_by_an_opaque_piece_percent": 38, "daylight_through_a_10_nm_film_percent": 50, "width_of_hyperbolic_range_eV": 0.0, "absorption_of_a_small_sphere_in_water_um2_per_um3": {"400 to 700 nm": 34, "700 to 1350 nm": 5.9}, "mean_interband_ε2_from_800_to_2500_nm": 32}, "structure": {"cell": {"a": 4.399, "c": 10.268}, "sites": [["Sr", "2g", 0, 0.5, 0.2483], ["Pd", "1a", 0, 0, 0], ["Pd", "1b", 0.5, 0.5, 0], ["Pd", "2g", 0, 0.5, 0.625], ["Ge", "1c", 0.5, 0.5, 0.5], ["As", "1d", 0, 0, 0.5], ["As", "2g", 0, 0.5, 0.8696]], "relaxed_in": "r²SCAN", "starting_structure": "a calculated one from the Alexandria database"}, "ground_state": {"method": "r²SCAN", "program": "dft", "energy_above_hull_meV_per_atom": 46, "magnetic_order": "none"}, "notes_on_the_results": {"notes": ["The free electrons' plasma energy is 4.36 eV (4.7 across c and 3.6 along c). The plasmon is given for light polarised across c, where the crystal conducts best. That polarisation's ε₁ first rises through zero at 2.66 eV, but with an ε₂ of 4.9 that is too damped to count as a plasmon. With such a loss a zero counts only if its width is under a fifth of its energy, and this one's width is 1.05 eV. The lowest zero that is sharp, or has little loss, is the plasmon at 13.83 eV. By axis, the lowest plasmons are: none under 8 eV (a zero at 2.66 eV is too damped) across c and 2.82 eV along c.", "Up to 8 eV, the mean ε₂ of the transitions between bands has a local peak of 7.4 at 3.7 eV. For light polarised across c, the ε₂ of the transitions between bands is already over 1 at 0.3 eV, the lowest energy that is looked at, so no onset is given. A clear window, in which it stays under 1 just above the plasmon, is looked for only where the plasmon lies under 5 eV.", "At 633 nm, depending on the polarisation, it reflects 62% across c and 71% along c, a contrast of 9 points.", "Between 0.5 and 5 eV, a small sphere of it in water absorbs with its most prominent peak at 2.52 eV, where its cross-section for each volume is 59 μm² per μm³ and ε is −3.1 + 3.4i for the polarisation that absorbs most. The sphere's plasmon needs ε₁ near −3.5 and a small ε₂.", "From 5.82 eV to 6.85 eV, ε₁ is negative for one polarisation and positive for another, and that is the widest of several such stretches. But to count as hyperbolic it has to be larger in size than ε₂ in both, and no such range is 0.05 eV wide. Within that stretch it comes nearest at 6.68 eV, where ε is 0.51 + 5.1i across c and −0.31 + 4.8i along c."]}, "run_times": {"this_property": ["r²SCAN single point with independent-particle optics (10 atoms, 294 k-points, 147-point k-mesh for the optics, 166 bands, k·p interpolation between the k-points): 2.0 min on 4 vCPUs (AMD EPYC)."]}}